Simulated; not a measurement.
{"formula": "NbNiGe", "space_group": "I4/mmm", "property": "magnetic ground state among collinear orders", "method": {"name": "r²SCAN", "program": "dft", "known_error": "On metals of V to Ni other than oxides and halides in our tests, it told rightly whether a magnet has a net moment or is an antiferromagnet in 82 of 96, made strong magnets' net moments 14% too large on average, and gave moments to 13 of 22 that have no magnetic order. Its competing phases and elements may have used any of our builds. Put on one zero, their energies agreed within 0.13 meV per atom in nine of ten, but about one magnetic run in fifty ended in another state."}, "notes": ["The moments are spins alone, and a site's is that within a sphere whose radius is about 0.4 of its atom's shortest bond.", "Plain r²SCAN's moments in the antiferromagnetic metals that we tested were about right where the measured ones are large, but 1 to 2 μB too high where those are about 2 μB or less. Plain r²SCAN also gives moments, small or large, to many metals that have no magnetic order."], "caution": "Some of these results are doubtful; see the notes after them.", "values": {"magnetic_order": "antiferromagnetic", "kind_of_order_is_decided_in_this_method": true, "net_moment_μB_per_formula_unit": 0.0, "site_moments_μB": {"Nb": [0.08, -0.08], "Ni": [0.43, -0.43]}, "list_of_orders": [{"order": "the ground state's order (spins opposed in none of the Ni–Ni pairs at 2.57 Å and all at 6.49 Å)", "energy_meV_per_magnetic_atom": -10.0}, {"order": "parallel spins", "energy_meV_per_magnetic_atom": 0}, {"order": "spins opposed in half of the Ni–Ni pairs at 2.57 Å and all at 6.49 Å (0.2 μB on Ni)", "energy_meV_per_magnetic_atom": 15.0}, {"order": "spins opposed in half of the Ni–Ni pairs at 2.57 Å and none at 6.49 Å (0.2 μB on Ni)", "energy_meV_per_magnetic_atom": 16.5}]}, "structure": {"cell": {"a": 3.633, "c": 12.97}, "sites": [["Nb", "4e", 0, 0, 0.1727], ["Ni", "4c", 0, 0.5, 0], ["Ge", "4e", 0, 0, 0.378]], "relaxed_in": "r²SCAN", "starting_structure": "a calculated one from the Alexandria database"}, "ground_state": {"method": "r²SCAN", "program": "dft", "energy_above_hull_meV_per_atom": 41}, "notes_on_the_results": {"notes": ["By their coarse meshes of k-points, the list's energies can be several meV off.", "The crystal lies 41 meV per atom above another structure of this formula, one from the Materials Project in space group Pnma.", "Spins are parallel out to 5.74 Å, and opposed in all of the Ni–Ni pairs at 6.49 Å and in all at 6.98 Å. The spins form alternating (001) layers, 6.5 Å apart.", "This is the lowest state found from seven collinear starts. The list's distances and energies, per Ni, are from rougher runs with fewer k-points, on the structure relaxed from parallel spins. With the full k-points, and relaxed only where that promised a gain, this state lies 11.8 meV per Ni below parallel spins. Relaxing this order promised next to no gain, so its structure is the one to which the parallel start relaxed. The list leaves out the state without moments, which lies at +20."]}}